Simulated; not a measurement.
{"formula": "InGaAs2", "space_group": "P-4m2", "property": "infrared spectrum", "method": {"name": "r²SCAN+rVV10, from the harmonic vibrations at Γ and the Born charges, with the response to a field in r²SCAN", "program": "dft", "known_error": "In our tests of r²SCAN on 200 measured infrared and Raman lines of 41 crystals, half of the frequencies were within 1.6% and nine in ten within 7%, soft ones worst, but no intensity was compared with a measurement."}, "notes": ["By symmetry, the optical modes are A1, seen in Raman spectra alone; and 2B2 + 3E, seen in both Raman and infrared spectra.", "Only a few kinds of bond are examined in naming a mode's motion, so it may also stretch others.", "The lines are at their harmonic, transverse frequencies. Stability away from Γ wasn't calculated. Intensities are areas, averaged over directions and for a mole of the formula as it's written. A relative one has the largest as 100, and is null where symmetry forbids the line. Brackets give the direction of the field that is absorbed. Only the main shares of the kinetic energy are given."], "caution": "The crystal's structure or ground state is in some doubt; see the notes after the results.", "structure": {"cell": {"a": 4.136, "c": 5.898}, "sites": [["In", "1a", 0, 0, 0], ["Ga", "1c", 0.5, 0.5, 0.5], ["As", "2g", 0, 0.5, 0.2702]], "relaxed_in": "r²SCAN+rVV10", "starting_structure": "a calculated one from the Materials Project"}, "values": {"infrared_active_lines": 5, "strongest_line_cm-1": 243, "its_intensity_km_per_mol": 437, "total_intensity_km_per_mol": 832, "highest_polar_longitudinal_frequency_cm-1": 265, "lines": [{"frequency_cm-1": 63, "symmetry": "E (⊥ c)", "relative_intensity": 0, "raman_active": true, "kinetic_energy": "As 37%, In 32%, Ga 31%"}, {"frequency_cm-1": 198, "symmetry": "B2 (∥ c)", "relative_intensity": 8, "raman_active": true, "kinetic_energy": "In 61%, Ga 28%", "motion": "stretches In–As"}, {"frequency_cm-1": 211, "symmetry": "A1", "relative_intensity": null, "raman_active": true, "kinetic_energy": "As 100%"}, {"frequency_cm-1": 224, "symmetry": "E (⊥ c)", "relative_intensity": 30, "raman_active": true, "kinetic_energy": "As 68%, In 32%", "motion": "stretches In–As"}, {"frequency_cm-1": 243, "symmetry": "E (⊥ c)", "relative_intensity": 100, "raman_active": true, "kinetic_energy": "As 51%, Ga 48%", "motion": "stretches Ga–As"}, {"frequency_cm-1": 247, "symmetry": "B2 (∥ c)", "relative_intensity": 51, "raman_active": true, "kinetic_energy": "Ga 51%, As 45%", "motion": "stretches Ga–As"}]}, "measured": ["Measured on Ga0.5In0.5As (alloy, F-43m): zone-centre LO phonon 28.9 meV, or 233 cm⁻¹ (film, 300 K, InAs-like mode, infrared reflection).", "Measured on Ga0.5In0.5As (alloy, F-43m): zone-centre LO phonon 33.8 meV (film, 300 K, GaAs-like mode, infrared reflection).", "Measured on Ga0.5In0.5As (alloy, F-43m): zone-centre LO phonon 28.9 meV (film, 300 K, InAs-like mode, infrared reflection)."], "ground_state": {"method": "r²SCAN+rVV10", "program": "dft", "energy_above_hull_meV_per_atom": 23, "magnetic_order": "none"}, "notes_on_the_results": {"notes": ["The Born charges, as means over directions and each element's atoms, are 2.46 for In, 2.32 for Ga and −2.39 for As.", "The remaining notes are on the crystal's structure and ground state.", "Another structure of this formula, one from Alexandria in space group I-42d, lies 15 meV per atom below the crystal.", "In r²SCAN+rVV10, a gap as narrow as this crystal's is often half the real one, or less."]}, "run_times": {"this_property": ["r²SCAN+rVV10 finite-difference Γ-point phonons with their ground state (4 atoms, 392 k-points): 33 s on 16 vCPUs (AMD EPYC).", "r²SCAN DFPT permittivity and Born charges with their ground state (4 atoms, 392 k-points, further k-points of its own for the field's response): 67 s on 4 vCPUs (AMD EPYC).", "Together these used 13 vCPU-minutes."]}}